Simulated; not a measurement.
{"formula": "Ba2YGaO5", "space_group": "P2_1/c", "property": "electric field gradients and quadrupole couplings", "method": {"name": "r²SCAN", "program": "dft", "known_error": "In our tests on 74 crystals, 83 quadrupole couplings of various elements lay typically 10% from the measured ones, and within 25% four times in five, though small ones can be far off."}, "notes": ["The gradients are for atoms at rest. Vzz is the tensor's principal value of largest size. A coupling is the size of eQVzz/h, for the isotope's tabulated quadrupole moment Q (Stone, IAEA, INDC(NDS)-0833, 2021). A site's number counts its element's sites in the structure's order.", "The remaining notes are on the crystal's structure and ground state.", "The gap in r²SCAN is typically 20 to 30% too narrow, by our tests."], "caution": "Some of these results are doubtful; see the notes after them.", "structure": {"cell": {"a": 7.773, "b": 6.072, "c": 14.604, "beta": 120.36}, "sites": [["Ba", "4e", 0.1148, 0.2422, 0.1198], ["Ba", "4e", 0.3664, 0.7395, 0.349], ["Y", "4e", 0.1375, 0.2487, 0.3713], ["Ga", "4e", 0.3398, 0.7371, 0.083], ["O", "4e", 0.0252, 0.5461, 0.7727], ["O", "4e", 0.1639, 0.7348, 0.633], ["O", "4e", 0.2561, 0.5456, 0.479], ["O", "4e", 0.2868, 0.0382, 0.5192], ["O", "4e", 0.3905, 0.2351, 0.8246]], "relaxed_in": "r²SCAN", "starting_structure": "a guess, made by putting other elements into another crystal's structure, and relaxing or resizing it with learned potentials"}, "values": {"sites": {"Ba1": {"Vzz_1e21_V_per_m2": 9.0, "asymmetry": 0.59, "isotope": "137Ba", "quadrupole_coupling_size_MHz": 51.3, "highest_NQR_line_MHz": 27.1}, "Ba2": {"Vzz_1e21_V_per_m2": 11.5, "asymmetry": 0.99, "isotope": "137Ba", "quadrupole_coupling_size_MHz": 65.5, "highest_NQR_line_MHz": 37.7}, "Y": {"Vzz_1e21_V_per_m2": 9.41, "asymmetry": 0.28}, "Ga": {"Vzz_1e21_V_per_m2": -3.39, "asymmetry": 0.71, "Vzz_axis": "at 19° to its shortest bond (to O)", "isotope": "69Ga", "quadrupole_coupling_size_MHz": 14.0, "highest_NQR_line_MHz": 7.58}, "O1": {"Vzz_1e21_V_per_m2": -2.28, "asymmetry": 0.51, "isotope": "17O", "quadrupole_coupling_size_MHz": 1.41, "highest_NQR_line_MHz": 0.404}, "O2": {"Vzz_1e21_V_per_m2": 5.15, "asymmetry": 0.05, "isotope": "17O", "quadrupole_coupling_size_MHz": 3.19, "highest_NQR_line_MHz": 0.956}, "O3": {"Vzz_1e21_V_per_m2": 4.3, "asymmetry": 0.27, "isotope": "17O", "quadrupole_coupling_size_MHz": 2.66, "highest_NQR_line_MHz": 0.788}, "O4": {"Vzz_1e21_V_per_m2": 4.25, "asymmetry": 0.09, "isotope": "17O", "quadrupole_coupling_size_MHz": 2.63, "highest_NQR_line_MHz": 0.788}, "O5": {"Vzz_1e21_V_per_m2": 5.04, "asymmetry": 0.09, "isotope": "17O", "quadrupole_coupling_size_MHz": 3.12, "highest_NQR_line_MHz": 0.935}}}, "ground_state": {"method": "r²SCAN", "program": "dft", "energy_above_hull_meV_per_atom": 0, "magnetic_order": "none"}, "notes_on_the_results": {"notes": ["By Löwdin's projections, Ga's p orbital along the axis of Vzz holds 0.48 electrons, and the two across it 0.46 each on average. These counts move charge from anions to cations, so they compare only between sites with like neighbours, and to about 0.03 electron. In our tests an imbalance of under 0.2 electron followed the gradient poorly.", "Where the asymmetry is near 1, Vzz's sign and axis say little."]}, "run_times": {"this_property": ["r²SCAN single point with electric field gradients (36 atoms, 72 k-points): 25 s on 16 vCPUs (AMD EPYC).", "r²SCAN single point (36 atoms, 72 k-points): 30 s on 16 vCPUs (AMD EPYC).", "Together these used 15 vCPU-minutes."]}}